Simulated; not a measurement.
{"formula": "PdCr6S8", "space_group": "R-3", "property": "altermagnetism and spin splitting", "method": {"name": "r²SCAN", "program": "dft", "known_error": "Its classing of a given order agreed with a second analysis for all 137 antiferromagnets in our tests, so it is as sure as the calculated order and structure."}, "notes": ["The remaining notes are on the crystal's structure and ground state.", "r²SCAN can choose the wrong magnetic order, or give one to a crystal that really has none."], "caution": "The crystal's structure or ground state is in some doubt; see the notes after the results.", "structure": {"cell": {"a": 9.531, "c": 10.254}, "sites": [["Pd", "3a", 0, 0, 0], ["Cr", "18f", 0.0167, 0.1865, 0.3801], ["S", "6c", 0, 0, 0.224], ["S", "18f", 0.0369, 0.4018, 0.2598]], "relaxed_in": "r²SCAN", "starting_structure": "a calculated one from the Alexandria database"}, "values": {"is_altermagnet": false, "largest_spin_moment_within_a_sphere_μB": 2.58}, "ground_state": {"method": "r²SCAN", "program": "dft", "energy_above_hull_meV_per_atom": 149, "magnetic_order": "antiferromagnetic"}, "notes_on_the_results": {"notes": ["In the calculated order, spins are parallel out to 2.95 Å, and opposed in all of the Cr–Cr pairs at 2.99 Å and in all at 4.20 Å. The real crystal's pattern can be another.", "It isn't an altermagnet, since an inversion takes one spin's atoms to the other's, which makes the two spins' bands the same at every k-point. None of the orders that were searched is one.", "The remaining notes are on the crystal's structure and ground state.", "Calculated moments can open a gap as narrow as this crystal's in one that is really a metal, as r²SCAN's do in TaSe₂, though a real gap may also be wider."]}}